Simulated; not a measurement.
{"formula": "RhPdZnAl", "space_group": "P4mm", "property": "orbital make-up of the electronic states", "method": {"name": "r²SCAN, with Löwdin's projections of the states", "program": "our DFT code", "known_error": "In our tests on 61 crystals, our DFT code and VASP agreed within 0.05 eV on a centre and 1 point on a share nine times in ten, but another choice of orbitals often changes a share by 10 to 60% of itself, and typically moves a centre by 0.1 eV, or by 0.3 for an early metal's d and 0.7 for a metal's p."}, "notes": ["Our DFT code projects the states on free atoms' orbitals, made orthogonal by Löwdin's method, and our own script averages over energy, so counts and shares are approximate.", "A shell's centre is the mean energy of the middle 80% of its filled states, over all its element's atoms, and its marks are the means around their 10% and 90% points. Its count includes its share of the bonds, so a formally empty shell has one too.", "In our tests against measurement (in arXiv:1505.05245 and arXiv:2007.11150), r²SCAN put the d states of Zn and Cd 1.6 to 3.2 eV too high.", "Energies are from the Fermi level, and states are counted down to −12 eV, or −17 for Zn 3d and Al 3p. A shell may have gaps between its marks, so its centre is a mean and needn't be a level. Weight in a distant band can pull a mark far out, and the centre too.", "Densities of states are of both spins, and are converged to about 5%, except beside narrow peaks and in dips. Those at the Fermi level are averaged over about 0.1 eV, so beside a steep edge they take in its tail.", "The rest of the states lies in shells that aren't named, such as most elements' outer s, or in no orbital, as between the atoms. Most metals' empty p shells aren't projected on, so their neighbours' counts and shares take in part of that weight."], "structure": {"cell": {"a": 3.022, "c": 5.955}, "sites": [["Rh", "1a", 0, 0, 0], ["Pd", "1a", 0, 0, 0.4887], ["Zn", "1b", 0.5, 0.5, 0.7481], ["Al", "1b", 0.5, 0.5, 0.2322]], "relaxed_in": "r²SCAN", "starting_structure": "a calculated one from the Alexandria database"}, "values": {"filled_shells": {"Rh 4d": {"electrons_per_atom": 8.6, "centre_eV": -3.04, "lower_mark_eV": -5.6, "upper_mark_eV": -1.6}, "Pd 4d": {"electrons_per_atom": 9.4, "centre_eV": -3.94, "lower_mark_eV": -6.1, "upper_mark_eV": -2.3}, "Zn 3d": {"electrons_per_atom": 10.0, "centre_eV": -7.6, "lower_mark_eV": -7.9, "upper_mark_eV": -6.6}, "Al 3p": {"electrons_per_atom": 2.2, "centre_eV": -4.51, "lower_mark_eV": -7.9, "upper_mark_eV": -1.2}}, "states_at_the_fermi_level_per_eV_per_atom": 0.28, "mean_states_per_eV_per_atom_in_ranges_from_the_fermi_level": {"−1.5 to 0 eV": 0.25, "−0.3 to 0 eV": 0.23, "0 to 0.3 eV": 0.37, "0 to 1.5 eV": 0.35}, "shares_at_the_fermi_level_percent": {"Rh 4d": 34, "Al 3p": 24, "Pd 4d": 16, "Zn 3d": 1, "the rest": 26}, "states_at_the_fermi_level_per_eV_per_atom_of_its_element": {"Rh 4d": 0.38, "Pd 4d": 0.17, "Zn 3d": 0.008, "Al 3p": 0.26}}, "ground_state": {"method": "r²SCAN", "program": "our DFT code", "energy_above_hull_meV_per_atom": 54, "magnetic_order": "none"}, "notes_on_the_results": {"notes": ["Within 1.5 eV of the Fermi level the density of states, per eV and atom and averaged over about 0.1 eV, is highest (0.55) at the lower end of that range. Within 1.5 eV of the Fermi level it is lowest (0.18) at −0.80 eV."]}, "run_times": {"this_property": ["Our DFT code, r²SCAN single point with density of states (4 atoms, 864 k-points, 5,324-point k-mesh for the density of states): 31 s on 4 vCPUs (AMD EPYC)."]}}